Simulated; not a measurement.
{"formula": "La12In3Sn", "space_group": "P4/mmm", "property": "relaxed structure and formation energy", "method": {"name": "r²SCAN", "program": "dft", "known_error": "On alloys and other crystals with few anions or none in our tests, it missed measured formation enthalpies by 0.05 eV per atom and volumes by 1.5% on average. Its competing phases and elements may have used any of our builds. Put on one zero, their energies agreed within 0.13 meV per atom in nine of ten, but about one magnetic run in fifty ended in another state."}, "notes": ["A learned potential took the relaxation's first steps, and DFT finished it. No distortion of lower symmetry was looked for, except any that an order of spins or orbitals brings, so the crystal may be unstable against one.", "The values with spin–orbit coupling rest on a further run, with no atom moved and the spins started along c. All the others leave it out.", "The hull is built from a list of measured and predicted phases of these elements, in the same method. Most of those were relaxed by a learned potential and then loosely by DFT, which in a few left the potential's cell as it was.", "The states at the Fermi level are averaged over about 0.1 eV.", "A label such as La1 counts that element's sites, in the structure's order.", "The formation energy is relative to double hcp La, tetragonal In and grey Sn.", "Our list of phases has no other structure of this formula, so none was compared.", "r²SCAN puts grey tin, the reference for Sn, about 0.1 eV per atom too far below white tin, the metal (against the real difference in Mehl et al., arXiv:2010.07168). So a metal's formation energy can be about 0.1 eV too high for each Sn atom, as our fit to measured intermetallics also finds, with a wide scatter. That changes its energy above the hull only where elemental Sn is a competing phase."], "caution": "Some of these results are doubtful; see the notes after them.", "structure": {"cell": {"a": 5.07, "c": 20.31}, "sites": [["La", "1a", 0, 0, 0], ["La", "1b", 0, 0, 0.5], ["La", "2g", 0, 0, 0.2499], ["La", "4i", 0, 0.5, 0.1257], ["La", "4i", 0, 0.5, 0.3767], ["In", "1c", 0.5, 0.5, 0], ["In", "2h", 0.5, 0.5, 0.2506], ["Sn", "1d", 0.5, 0.5, 0.5]], "relaxed_in": "r²SCAN", "before_relaxation": {"source": "a calculated one from the Alexandria database", "space_group": "P4/mmm", "cell": {"a": 5.063, "c": 20.188}, "sites": [["La", "1a", 0, 0, 0], ["La", "1b", 0, 0, 0.5], ["La", "2g", 0, 0, 0.2502], ["La", "4i", 0, 0.5, 0.1257], ["La", "4i", 0, 0.5, 0.377], ["In", "1c", 0.5, 0.5, 0], ["In", "2h", 0.5, 0.5, 0.2508], ["Sn", "1d", 0.5, 0.5, 0.5]]}}, "values": {"formation_energy_eV_per_atom": -0.43, "energy_above_hull_meV_per_atom": 3, "cohesive_energy_eV_per_atom": 4.03, "band_gap_eV": 0.0, "states_at_fermi_level_per_eV_per_atom": 1.18, "unenhanced_sommerfeld_coefficient_mJ_per_K2_per_mol_of_atoms": 2.79, "density_g_per_cm3": 6.77, "volume_Å3_per_atom": 32.63, "magnetic_order": "ferromagnetic", "kind_of_order_is_decided_in_this_method": false, "net_moment_μB_per_formula_unit": 3.38, "formation_energy_with_spin_orbit_eV_per_atom": -0.43, "band_gap_with_spin_orbit_eV": 0.0, "dimensions_of_bonding": 3, "is_polar": false, "nearest_neighbours_Å": {"La–La": 3.56, "La–Sn": 3.56, "La–In": 3.59}, "neighbours": {"La1, La3 and La4": "4 In at 3.59 to 3.60 Å and 8 La at 3.58 to 3.61 Å [cuboctahedron]", "La2": "8 La at 3.56 Å and 4 Sn at 3.59 Å [cuboctahedron]", "La5": "8 La (2 at 3.56, 4 at 3.59 and 2 at 3.61 Å), 2 Sn at 3.56 Å and 2 In at 3.60 Å [cuboctahedron]", "In1 and In2": "12 La at 3.59 to 3.60 Å [cuboctahedron]", "Sn": "12 La (8 at 3.56 and 4 at 3.59 Å) [cuboctahedron]"}, "lowest_mixture_of_other_formulas": [{"formula": "La3In", "space_group": "P6_3/mmc", "share_of_atoms": 0.75, "formation_energy_eV_per_atom": -0.392, "structure_is_by_analogy": true}, {"formula": "La3Sn", "space_group": "Pm-3m", "share_of_atoms": 0.25, "formation_energy_eV_per_atom": -0.556, "structure_is_from": "the Materials Project"}], "energy_above_that_mixture_meV_per_atom": 3}, "notes_on_the_results": {"notes": ["The La₃In in the mixture lies 6 meV per atom below a measured form, which is in space group Pm-3m (COD 1538828).", "The relaxed crystal is itself among the listed phases, one from Alexandria.", "The magnetic order is undecided, since the lowest states are too close to rank with confidence. DFT often gives a metal weak moments that the real one lacks, so this one's may not be real.", "Its states at the Fermi level have no value with spin–orbit coupling, since the ground state and the further runs with it and without it don't all have the same net moment, which may or may not be the coupling's doing."]}, "run_times": {"relaxation_and_ground_state": ["The learned potential PET-MAD, first guess at the structure, which DFT may not use (16 atoms): 10 s on 4 vCPUs (AMD EPYC).", "r²SCAN single point, 39 runs (16 atoms): from 22 s (64 k-points, light settings) to 4.8 min (64 k-points, spin-polarised, light settings) on 4 vCPUs (AMD EPYC), summing to 86 min.", "r²SCAN single point, 35 runs (spin-polarised): from 22 s (16 atoms, 64 k-points, light settings) to 4.5 min (16 atoms, 400 k-points) on 16 vCPUs (AMD EPYC), summing to 38 min.", "r²SCAN relaxation, 2 runs (16 atoms, 72 k-points, spin-polarised, 4 steps): 39 to 41 s each on 16 vCPUs (AMD EPYC).", "r²SCAN single point with band energies (16 atoms, 400 k-points, bands at 62 k-points, spin-polarised): 1.9 min on 16 vCPUs (AMD EPYC).", "r²SCAN single point with density of states, 2 runs (16 atoms, 36 k-points, 288-point k-mesh for the density of states, spin-polarised): 38 to 47 s each on 16 vCPUs (AMD EPYC).", "r²SCAN+SOC single point with density of states (16 atoms, 36 k-points, 288-point k-mesh for the density of states): 3.9 min on 16 vCPUs (AMD EPYC).", "Together these used 18 vCPU-hours."]}}